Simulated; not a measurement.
{"material": "Fm-3m Rh₂P(100) on Fm-3m ErSb(100)", "family": "joints between two conductors", "design": {"substrate": "ErSb", "film": "Rh2P", "fit": 1}, "method": "One abrupt interface between two stoichiometric slabs in vacuum, at 0 K, with the film strained to the substrate. Indices are on the axes of each space group's standard setting. Each crystal was relaxed beforehand in r²SCAN+rVV10 in VASP. The learned potential PET-MAD ranked its faces and endings, and with D3 chose the arrangement, and but for magnetic metals and some other magnets set the film's thinning and inner displacements and each slab's far face, which DFT holds as they are. r²SCAN+rVV10 in our DFT code (PAW, 480 eV, dipole correction) relaxed up to 6 Å on each side of the interface, and the same atoms of each slab alone, for up to three pairs of endings. The values are those of the pair with the highest work of separation less the cost of its two cuts, which is the potential's less what the bare slabs gain in DFT.", "check_against_measurements": {"summary": "The works were compared with published values for 30 pairs. The 6 pairs of solid elements, whose values rest on estimated surface energies, were 0.27 J/m² off (root mean square), but the 24 of a metal on a carbide, nitride or boride, mostly measured as liquid drops and then raised by 28% (the median by which the solid metals' calculated surface energies exceed their liquids' measured surface tensions), were 1.3 J/m² too high on average, and their differences hardly beat predicting none (1.15 against 1.26 J/m²). The work functions of 41 faces, nearly all of elements, were 0.31 eV off, and 0.11 eV too low on average. Works between other compounds, and the distance, are unchecked. About a fifth of the library was added after this comparison: most of its magnets, ordered alloys and semimetals, every crystal of over 24 atoms, and those with Pr, Nd or a noble gas.", "properties": {"work of separation": {"bar": "missed, with an error in a change of 1.18 J/m², against a bar of 0.45 and 1.44 for predicting no change", "least_change_taken_as_resolved": "1.45 J/m²"}, "contact potential": {"bar": "missed, with an error in a change of 0.41 eV, against a bar of 0.30 and 0.82 for predicting no change", "least_change_taken_as_resolved": "0.45 eV"}}}, "known_limit": "Where our DFT code holds a lanthanide's 4f shell in the core, it uses pslibrary's PAW files with an added f projector. That projector was set by agreement with VASP, so a repeat in VASP isn't wholly independent.", "warnings": ["The 4f electrons of Er are held in the core, as for a trivalent atom, by pslibrary's PAW files with an added f projector that was set by agreement with VASP.", "Nothing tests how far the two crystals would react in time, or whether this interface could be grown. Other faces, endings or oxygen contents can give very different values."], "caution": "Some of these results are doubtful; see the notes after them.", "substrate": {"formula": "ErSb", "space_group": "Fm-3m", "lattice_lengths_A": [6.12, 6.12, 6.12], "face": "(100)", "cells_in_the_ending": 1, "outer_planes_before_relaxing": "ErSb, ErSb at 3.1 Å", "on_the_relaxed_bare_face": "each element's outermost atom lies at a depth of 0.0 Å for Sb and 0.3 Å for Er", "bare_work_function_eV": 4.13}, "film": {"formula": "Rh2P", "space_group": "Fm-3m", "lattice_lengths_A": [5.498, 5.498, 5.498], "face": "(100)", "cells_in_the_ending": 1, "outer_planes_before_relaxing": "Rh₂, P at 1.4 Å, Rh₂ at 2.7 Å", "on_the_relaxed_bare_face": "each element's outermost atom lies at a depth of 0.0 Å for Rh and 1.3 Å for P", "note": "The lattice lengths are the unstrained crystal's, and the bare levels the strained film's.", "bare_work_function_eV": 4.65}, "fit": "5 cells of Rh₂P(100) on 4 of ErSb(100), with [031] along [011], in 74.9 Å² and 107 atoms; the film is strained by −0.4% and −0.4% in the plane and +0.3% along its normal", "values": {"work_of_separation_J_per_m2": 3.04, "shortest_distance_across_A": 2.55, "contact_potential_eV": 0.53}, "standard_errors": {}, "definitions": {"work_of_separation_J_per_m2": "The energy to part the interface into two relaxed slabs, with the film still strained.", "shortest_distance_across_A": "The shortest distance between an atom of the substrate and one of the film.", "contact_potential_eV": "The film's work function less the substrate's, on the bare faces that join."}, "search": ["the learned potential PET-MAD, with D3's dispersion, relaxed 32 placings of 2 pairs of endings, and has a work of separation of 3.08 J/m² for this one", "ErSb ends, before relaxing and in one cell of its face, in ErSb, ErSb at 3.1 Å", "Rh₂P ends, before relaxing and in one cell of its face, in Rh₂, P at 1.4 Å, Rh₂ at 2.7 Å", "the potential has no spin, and was given Y in place of Er"], "other_endings": [], "bonding": "shortest distance across 2.55 Å (Rh–Sb, the film's atom first); contacts within 1.17 times their covalent radii and 0.7 Å of both atoms' shortest: Rh–Sb 18.7 per nm² at 2.55–3.28 Å, Rh–Er 18.7 per nm² at 2.65–3.31 Å", "structure": {"cell_A": [[8.654, 0.0, 0.0], [0.0, 8.654, 0.0], [0.0, 0.0, 38.4]], "symbols": "Er Sb Er Sb Er Sb Er Sb Er Sb Er Sb Er Sb Er Sb Er Sb Er Sb Er Sb Er Sb Er Sb Er Sb Er Sb Er Sb P Rh Rh P Rh Rh P Rh Rh P Rh Rh P Rh Rh P Rh Rh P Rh Rh P Rh Rh P Rh Rh P Rh Rh P Rh Rh P Rh Rh P Rh Rh P Rh Rh P Rh Rh P Rh Rh P Rh Rh P Rh Rh P Rh Rh P Rh Rh P Rh Rh P Rh Rh P Rh Rh P Rh Rh P Rh Rh", "substrate_atoms": 32, "positions_from_the_learned_potential_A": [[2.16, 2.17, 7.55], [8.65, 0.01, 7.28], [8.65, 0.01, 10.46], [2.16, 2.17, 10.54], [2.12, 2.19, 13.63], [0.02, 8.62, 13.5], [0.07, 8.35, 16.51], [1.84, 2.18, 16.76], [2.16, 6.5, 7.55], [8.65, 4.34, 7.28], [8.65, 4.33, 10.46], [2.16, 6.5, 10.54], [2.2, 6.46, 13.64], [8.63, 4.37, 13.58], [8.53, 4.65, 16.72], [2.51, 6.48, 16.89], [6.49, 2.17, 7.55], [4.32, 0.01, 7.28], [4.33, 0.01, 10.46], [6.49, 2.17, 10.54], [6.53, 2.15, 13.61], [4.3, 0.04, 13.5], [4.27, 0.32, 16.52], [6.8, 2.08, 16.74], [6.49, 6.5, 7.55], [4.32, 4.34, 7.28], [4.33, 4.33, 10.46], [6.49, 6.5, 10.54], [6.45, 6.5, 13.6], [4.33, 4.29, 13.57], [4.43, 3.98, 16.69], [6.18, 6.59, 16.65], [7.29, 2.44, 31.12], [0.37, 3.3, 29.9], [8.15, 0.71, 29.9], [8.15, 5.03, 28.52], [6.42, 4.17, 27.15], [0.36, 3.3, 27.15], [7.29, 2.44, 25.78], [0.36, 3.3, 24.41], [6.42, 4.17, 24.41], [8.16, 5.05, 23.05], [6.42, 4.17, 21.68], [5.54, 1.56, 21.68], [7.27, 2.49, 20.32], [0.45, 3.16, 18.97], [6.46, 4.16, 18.9], [0.36, 7.63, 31.12], [2.1, 8.49, 29.9], [1.23, 5.9, 29.9], [1.23, 1.57, 28.52], [8.15, 0.71, 27.15], [2.09, 8.49, 27.15], [0.36, 7.63, 25.78], [2.09, 8.49, 24.41], [8.15, 0.71, 24.41], [1.23, 1.57, 23.03], [8.16, 0.71, 21.68], [7.3, 6.77, 21.68], [0.37, 7.67, 20.23], [2.08, 8.52, 18.79], [8.04, 0.72, 18.97], [3.83, 0.71, 31.12], [5.56, 1.57, 29.9], [4.69, 7.63, 29.9], [4.69, 3.3, 28.52], [2.96, 2.44, 27.15], [5.56, 1.57, 27.15], [3.83, 0.71, 25.78], [5.56, 1.57, 24.41], [2.96, 2.44, 24.41], [4.69, 3.29, 23.04], [2.96, 2.43, 21.68], [2.09, 8.5, 21.61], [3.82, 0.67, 20.22], [5.54, 1.62, 18.99], [3.04, 2.49, 18.99], [5.56, 5.9, 31.12], [7.29, 6.76, 29.9], [6.42, 4.17, 29.9], [6.42, 8.49, 28.52], [4.69, 7.63, 27.15], [7.29, 6.76, 27.15], [5.56, 5.9, 25.78], [7.29, 6.76, 24.41], [4.69, 7.63, 24.41], [6.42, 8.49, 23.03], [4.69, 7.62, 21.65], [3.84, 5.02, 21.69], [5.59, 5.86, 20.29], [7.3, 6.73, 18.98], [4.77, 7.63, 18.91], [2.1, 4.17, 31.12], [3.83, 5.03, 29.9], [2.96, 2.44, 29.9], [2.96, 6.76, 28.52], [1.23, 5.9, 27.15], [3.83, 5.03, 27.15], [2.09, 4.17, 25.78], [3.83, 5.03, 24.41], [1.23, 5.9, 24.41], [2.96, 6.77, 23.02], [1.23, 5.9, 21.69], [0.36, 3.32, 21.68], [2.09, 4.16, 20.29], [3.76, 5.19, 19.0], [1.18, 5.88, 19.01]], "relaxed_positions_A": [[2.16, 2.17, 7.55], [8.65, 0.01, 7.28], [8.65, 0.01, 10.46], [2.16, 2.17, 10.54], [2.15, 2.17, 13.58], [0.02, 8.62, 13.52], [0.03, 8.24, 16.55], [1.81, 2.1, 16.7], [2.16, 6.5, 7.55], [8.65, 4.34, 7.28], [8.65, 4.33, 10.46], [2.16, 6.5, 10.54], [2.2, 6.47, 13.59], [8.67, 4.34, 13.58], [8.53, 4.68, 16.72], [2.59, 6.51, 16.86], [6.49, 2.17, 7.55], [4.32, 0.01, 7.28], [4.33, 0.01, 10.46], [6.49, 2.17, 10.54], [6.53, 2.16, 13.58], [4.33, 0.02, 13.52], [4.32, 0.37, 16.54], [6.87, 2.09, 16.69], [6.49, 6.5, 7.55], [4.32, 4.34, 7.28], [4.33, 4.33, 10.46], [6.49, 6.5, 10.54], [6.47, 6.48, 13.57], [4.33, 4.3, 13.58], [4.44, 3.88, 16.7], [6.14, 6.51, 16.6], [7.28, 2.46, 31.05], [0.36, 3.32, 29.83], [8.15, 0.73, 29.83], [8.15, 5.05, 28.44], [6.42, 4.19, 27.08], [0.36, 3.32, 27.08], [7.28, 2.46, 25.71], [0.36, 3.32, 24.33], [6.42, 4.19, 24.33], [8.15, 5.07, 22.98], [6.42, 4.2, 21.59], [5.54, 1.58, 21.6], [7.26, 2.51, 20.24], [0.42, 3.17, 18.87], [6.44, 4.19, 18.79], [0.36, 7.65, 31.05], [2.09, 8.51, 29.83], [1.23, 5.92, 29.83], [1.23, 1.59, 28.44], [8.15, 0.72, 27.08], [2.09, 8.51, 27.08], [0.36, 7.65, 25.71], [2.09, 8.51, 24.33], [8.15, 0.73, 24.33], [1.23, 1.59, 22.96], [8.15, 0.74, 21.59], [7.29, 6.79, 21.61], [0.36, 7.69, 20.18], [2.04, 8.57, 18.62], [8.01, 0.72, 18.88], [3.82, 0.73, 31.05], [5.55, 1.59, 29.83], [4.69, 7.65, 29.83], [4.69, 3.32, 28.44], [2.96, 2.46, 27.08], [5.55, 1.59, 27.08], [3.82, 0.73, 25.71], [5.55, 1.59, 24.33], [2.96, 2.46, 24.33], [4.68, 3.31, 22.98], [2.95, 2.45, 21.61], [2.09, 8.52, 21.51], [3.83, 0.69, 20.17], [5.51, 1.66, 18.9], [3.0, 2.49, 18.93], [5.55, 5.92, 31.05], [7.29, 6.78, 29.83], [6.42, 4.19, 29.83], [6.42, 8.51, 28.44], [4.69, 7.65, 27.08], [7.28, 6.78, 27.08], [5.55, 5.92, 25.71], [7.28, 6.78, 24.33], [4.69, 7.65, 24.33], [6.42, 8.52, 22.96], [4.68, 7.64, 21.57], [3.82, 5.03, 21.61], [5.57, 5.89, 20.23], [7.29, 6.75, 18.92], [4.7, 7.64, 18.8], [2.09, 4.19, 31.05], [3.82, 5.05, 29.83], [2.96, 2.46, 29.83], [2.96, 6.78, 28.44], [1.23, 5.92, 27.08], [3.82, 5.05, 27.08], [2.09, 4.19, 25.71], [3.82, 5.05, 24.33], [1.23, 5.92, 24.33], [2.96, 6.79, 22.95], [1.23, 5.93, 21.61], [0.35, 3.34, 21.6], [2.07, 4.19, 20.24], [3.76, 5.17, 18.91], [1.18, 5.92, 18.91]], "largest_force_eV_per_A": 0.052}, "notes_on_the_results": {"warnings": ["ErSb has few states at its Fermi level, which its faces, strain or doping can therefore move, and it's calculated without spin–orbit coupling."]}, "run_times": ["structure search with the learned potential PET-MAD and D3 (107 atoms): 163 s on 16 vCPUs (Intel Xeon).", "r²SCAN+rVV10 relaxation of a slab in our DFT code, 3 runs (32 to 107 atoms): 19 to 282 s each on 16 vCPUs (AMD EPYC, Intel Xeon).", "r²SCAN+rVV10 single point of a slab in our DFT code, 2 runs (75 to 107 atoms): 118 to 352 s each on 60 vCPUs (AMD EPYC, Intel Xeon).", "r²SCAN+rVV10 single point of a slab in our DFT code (32 atoms): 74 s on 16 vCPUs (Intel Xeon)."]}